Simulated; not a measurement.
{"formula": "C26H30N8NiS4", "space_group": "P-1", "property": "orbital make-up of the electronic states", "method": {"name": "r²SCAN+rVV10, with Löwdin's projections of the states", "program": "our DFT code", "known_error": "In our tests on 61 crystals, our DFT code and VASP agreed within 0.05 eV on a centre and 1 point on a share nine times in ten, but another choice of orbitals often changes a share by 10 to 60% of itself, and typically moves a centre by 0.1 eV, or by 0.3 for an early metal's d and 0.7 for a metal's p."}, "notes": ["Our DFT code projects the states on free atoms' orbitals, made orthogonal by Löwdin's method, and our own script averages over energy, so counts and shares are approximate.", "A shell's centre is the mean energy of the middle 80% of its filled states, over all its element's atoms, and its marks are the means around their 10% and 90% points. Its count includes its share of the bonds, so a formally empty shell has one too.", "What a shell has below the lowest energy that is counted, as in the 2s bands of N, O and F, is left out, so its count can be short.", "Energies are from the valence-band top, and states are counted down to −12 eV. A shell may have gaps between its marks, so its centre is a mean and needn't be a level. Weight in a distant band can pull a mark far out, and the centre too.", "The shares of the highest filled and the lowest empty state are means over any states that are degenerate with them. Those within 0.3 eV can differ, since a flatter band nearby can outweigh that state.", "The rest of the states lies in shells that aren't named, such as most elements' outer s, or in no orbital, as between the atoms. Most metals' empty p shells aren't projected on, so their neighbours' counts and shares take in part of that weight."], "caution": "The crystal's structure or ground state is in some doubt; see the notes after the results.", "structure": {"cell": {"a": 8.375, "b": 8.624, "c": 10.785, "alpha": 105.57, "beta": 99.63, "gamma": 104.9}, "sites": [["Ni", "1a", 0, 0, 0], ["C", "2i", 0.116, 0.3026, 0.2608], ["C", "2i", 0.1291, 0.4595, 0.3521], ["C", "2i", 0.116, 0.3525, 0.8373], ["C", "2i", 0.1913, 1.0041, 0.6169], ["C", "2i", 0.2196, 0.2078, 0.2842], ["C", "2i", 0.3451, 0.2562, 0.404], ["C", "2i", 0.3207, 0.5889, 0.0833], ["C", "2i", 0.2949, 0.5184, 0.7218], ["C", "2i", 0.3742, 1.0105, 0.6656], ["C", "2i", 0.3558, 0.604, 0.9621], ["C", "2i", 0.4245, 0.1322, 0.9063], ["C", "2i", 0.4102, 0.7131, 0.2014], ["C", "2i", 0.5089, 0.2511, 1.0275], ["N", "2i", 0.136, 0.5907, 0.4224], ["N", "2i", 0.2647, 0.4895, 0.844], ["N", "2i", 0.4495, 0.2894, 0.5011], ["N", "2i", 0.4643, 0.1481, 0.7928], ["H", "2i", 0.0257, 0.4028, 0.8843], ["H", "2i", 0.1182, 0.9879, 0.6901], ["H", "2i", 0.0519, 0.2803, 0.7338], ["H", "2i", 0.1311, 0.8954, 0.5263], ["H", "2i", 0.1877, 0.1196, 0.595], ["H", "2i", 0.1522, 0.2677, 0.8876], ["H", "2i", 0.2214, 0.481, 0.0848], ["H", "2i", 0.2072, 0.4137, 0.6373], ["H", "2i", 0.271, 0.635, 0.7145], ["H", "2i", 0.322, 1.0192, 0.8957], ["H", "2i", 0.3795, 0.8915, 0.6804], ["H", "2i", 0.386, 0.7068, 0.2957], ["H", "2i", 0.4478, 0.0326, 0.5943], ["H", "2i", 0.4698, 0.229, 0.1135], ["H", "2i", 0.4253, 0.5256, 0.7155], ["S", "2i", 0.0388, 0.7704, 0.889], ["S", "2i", 0.196, 0.0166, 0.1653]], "relaxed_in": "r²SCAN+rVV10", "starting_structure": "a measured one from the Crystallography Open Database"}, "values": {"filled_shells": {"Ni 3d": {"electrons_per_atom": 8.7, "centre_eV": -1.84, "lower_mark_eV": -4.2, "upper_mark_eV": -0.5}, "C 2p": {"electrons_per_atom": 2.6, "centre_eV": -6.37, "lower_mark_eV": -9.9, "upper_mark_eV": -3.4}, "N 2p": {"electrons_per_atom": 3.1, "centre_eV": -5.3, "lower_mark_eV": -8.5, "upper_mark_eV": -2.3}, "H 1s": {"electrons_per_atom": 0.6, "centre_eV": -6.57, "lower_mark_eV": -9.6, "upper_mark_eV": -4.5}, "S 3p": {"electrons_per_atom": 4.3, "centre_eV": -3.5, "lower_mark_eV": -6.9, "upper_mark_eV": -1.2}}, "shares_within_0.3_eV_of_the_valence_band_top_percent": {"S 3p": 48, "Ni 3d": 36, "C 2p": 10, "N 2p": 4, "the rest": 2}, "shares_within_0.3_eV_of_the_conduction_band_bottom_percent": {"C 2p": 30, "S 3p": 27, "Ni 3d": 18, "N 2p": 18, "the rest": 6}, "shares_of_the_highest_filled_state_percent": {"S 3p": 49, "Ni 3d": 35, "C 2p": 10, "N 2p": 4, "the rest": 2}, "shares_of_the_lowest_empty_state_percent": {"S 3p": 38, "Ni 3d": 36, "C 2p": 10, "N 2p": 8, "the rest": 8}}, "ground_state": {"method": "r²SCAN+rVV10", "program": "our DFT code", "energy_above_hull_meV_per_atom": 224, "magnetic_order": "none"}, "notes_on_the_results": {"notes": ["The remaining notes are on the crystal's structure and ground state.", "The crystal's relaxation moved far from the starting structure.", "Its volume ends 8% smaller and its cell's b ends 8% shorter than in the measured structure from which it began. The calculation leaves out thermal and zero-point expansion.", "In our tests on crystals of molecules, so narrow a gap in r²SCAN+rVV10 was typically 40 to 50% narrower than HSE06's."]}, "run_times": {"this_property": ["Our DFT code, r²SCAN+rVV10 single point with density of states (69 atoms, 48 k-points, 294-point k-mesh for the density of states): 6.8 min on 16 vCPUs (Intel Xeon)."]}}